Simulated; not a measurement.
{"formula": "KTlAl2Cl8", "space_group": "R-3", "property": "effective masses", "method": {"name": "r²SCAN+rVV10 without spin–orbit coupling or phonons, as the bare bands' conductivity masses, averaged over each edge's carriers at 300 K", "program": "The DFT code and BoltzTraP2 26.3.1"}, "notes": ["A carrier's mass is the harmonic mean over directions.", "The distance to the next band is the least at one k-point, among the states within 0.1 eV of the edge.", "Spin–orbit coupling on its heavy atoms can change the masses markedly.", "Coordinates of k are in the reciprocal axes of the conventional cell.", "The remaining notes are on the crystal's structure and ground state.", "Without spin–orbit coupling, the gap in r²SCAN+rVV10 of a halide of Tl or Pb is typically about 10% too narrow.", "With spin–orbit coupling a gap in r²SCAN+rVV10 is usually too narrow, so it needn't be nearer the real one than the gap without."], "caution": "Some of these results are doubtful; see the notes after them.", "structure": {"cell": {"a": 6.6, "c": 26.787}, "sites": [["K", "3a", 0, 0, 0], ["Tl", "3b", 0, 0, 0.5], ["Al", "6c", 0, 0, 0.2411], ["Cl", "6c", 0, 0, 0.1613], ["Cl", "18f", -0.0003, 0.3982, 0.9347]], "relaxed_in": "r²SCAN+rVV10", "starting_structure": "a calculated one from the Alexandria database"}, "values": {"electron_mass_mₑ": 3.0, "electron_masses_by_direction_mₑ": {"in the ab plane": 2.2, "along c": 12}, "electron_density_of_states_mass_mₑ": 9.8, "effective_density_of_conduction_states_at_300_K_per_cm3": 7.7e+20, "conduction_bottom_at": "near k = (0, 0.33, 0.17)", "distance_to_the_next_conduction_band_eV": 0.27, "hole_mass_mₑ": 7.8, "hole_masses_by_direction_mₑ": {"in the ab plane": 10, "along c": 5.1}, "hole_density_of_states_mass_mₑ": 15, "effective_density_of_valence_states_at_300_K_per_cm3": 1.5e+21, "valence_top_at": "zone-boundary point k = (0, 0.5, 1)", "distance_to_the_next_valence_band_eV": 0.0}, "ground_state": {"method": "r²SCAN+rVV10", "program": "dft", "energy_above_hull_meV_per_atom": 9, "magnetic_order": "none"}, "notes_on_the_results": {"notes": ["HSE06 puts the valence top near k = (0.2, 0.4, 1), so the holes' masses may differ from these."], "on_the_method": {"known_error": "We have no test on bands as narrow as its holes', whose masses depend strongly on the functional, and whose real carriers often hop as small polarons."}}, "run_times": {"this_property": ["r²SCAN+rVV10 single point with band energies, 5 runs (12 atoms, 32 k-points): from 4 s (bands at 35 k-points) to 17 s (bands at 320 k-points) on 16 vCPUs, summing to 57 s.", "r²SCAN+rVV10 single point with band energies (12 atoms, 32 k-points, bands at 2 k-points): 8 s on 4 vCPUs (Intel Xeon).", "BoltzTraP2, band interpolation and Boltzmann transport (12 atoms, 11 bands, 535 irreducible k-points): 6 s on 4 vCPUs (Intel Xeon).", "Together these used 16 vCPU-minutes."]}}